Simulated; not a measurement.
{"formula": "Pd6CuAg", "space_group": "P4/mmm", "property": "orbital make-up of the electronic states", "method": {"name": "r²SCAN, with Löwdin's projections of the states", "program": "our DFT code", "known_error": "In our tests on 61 crystals, our DFT code and VASP agreed within 0.05 eV on a centre and 1 point on a share nine times in ten, but another choice of orbitals often changes a share by 10 to 60% of itself, and typically moves a centre by 0.1 eV, or by 0.3 for an early metal's d and 0.7 for a metal's p."}, "notes": ["Our DFT code projects the states on free atoms' orbitals, made orthogonal by Löwdin's method, and our own script averages over energy, so counts and shares are approximate."], "caution": "The crystal's structure or ground state is in some doubt; see the notes after the results.", "values": {"filled_shells": null, "shares_at_the_fermi_level_percent": null}, "structure": {"cell": {"a": 3.894, "c": 7.8}, "sites": [["Pd", "1a", 0, 0, 0], ["Pd", "1b", 0, 0, 0.5], ["Pd", "4i", 0, 0.5, 0.2404], ["Cu", "1c", 0.5, 0.5, 0], ["Ag", "1d", 0.5, 0.5, 0.5]], "relaxed_in": "r²SCAN", "starting_structure": "a calculated one from the Alexandria database"}, "ground_state": {"method": "r²SCAN", "program": "our DFT code", "energy_above_hull_meV_per_atom": 7, "magnetic_order": "ferromagnetic", "kind_of_order_is_decided_in_this_method": false}, "notes_on_the_results": {"notes": ["A run for this analysis departs from the ground state's: a moment differs by 0.56 μB. So one of the two isn't converged, or they are in different states. For that reason its figures, which follow, don't count as the crystal's values. Filled states per atom, of the shells that this analysis covers, with their centre, and in brackets their mean energies around the 10% and the 90% mark: Pd 4d, 9.3 electrons at −2.47 eV (−4.63 to −0.61); Cu 3d, 9.8 electrons at −1.99 eV (−3.62 to −0.71); Ag 4d, 9.8 electrons at −4.31 eV (−5.31 to −1.88). Energies are from the Fermi level, and states are counted down to −12 eV. A shell may have gaps between its marks, and a little weight in a distant band can pull either one far out.", "A run for this analysis departs from the ground state's: a moment differs by 0.56 μB. So one of the two isn't converged, or they are in different states. For that reason its figures, which follow, don't count as the crystal's values. States at the Fermi level, per eV and per atom of each element: Pd 4d 1.307, Cu 3d 0.130 and Ag 4d 0.058. So the states there are 90% Pd 4d, 1% Cu 3d, 1% Ag 4d and 8% in other orbitals. All the states, of both spins, per eV and atom: 1.091 at the Fermi level. Below it they average 0.992 over 0.3 eV and 1.841 over 1.5 eV, and above it 0.818 and 0.388. Within 1.5 eV of the Fermi level, and averaged over about 0.1 eV, that density is highest (2.96) at −0.70 eV. It is lowest (0.24) at +0.70 eV.", "The remaining notes are on the crystal's structure and ground state.", "The magnetic order is undecided, since the lowest states are too close to rank with confidence. DFT often gives a metal weak moments that the real one lacks, so this one's may not be real."]}, "run_times": {"this_property": ["Our DFT code, r²SCAN single point with density of states, 4 runs (8 atoms, 2,601-point k-mesh for the density of states, spin-polarised): from 37 s (405 k-points) to 81 s (1,372 k-points) on 16 vCPUs (AMD EPYC), summing to 3.8 min."]}}